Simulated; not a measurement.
{"material": "amorphous Si₈₄Sr₁₆ oxynitride with 74% N", "family": "silicate glasses and oxynitrides", "design": {"base": "Si", "second": "Sr", "second_percent": 16, "third": null, "third_percent": 0, "fourth": null, "fourth_percent": 0, "nitrogen": 74}, "nominal_atomic_percent": {"N": 42.42, "O": 14.9, "Si": 35.85, "Sr": 6.83}, "method": "One cell of this glass, which learned potentials quenched from the melt and DFT then relaxed. One cell's values scatter about the glass's. Springs kept the hot anions from pairing. So fast a quench leaves more disorder than a real glass has, and the composition may really crystallise or unmix. VASP then calculated the cells in r²SCAN+rVV10 at one k-point, without spin. A cell counts as relaxed if no force is over 0.15 eV/Å. A learned potential proposes how the ions follow a strain or a field, and directions in which it slides are pinned. That can leave one cell's modulus a fifth too high. The moduli are Voigt's averages, an upper bound. Neighbours are counted within 1.32 times the cation's usual distance to its three nearest anions, and their means are over the cations. The mean bond length averages each kind of bond's median. The formation energy is from the elements' crystals and molecules, whose runs had their own cutoff and k-meshes, with no correction. The electrons' responses are plain r²SCAN's. The spectrum is of independent electrons on a finer mesh, with the empty bands raised by HSE06's shift. Tauc's line is fitted where α is 30,000 to 200,000 per cm, and no gap is given where it ends well below the cells' lowest transitions. The index is at 633 nm, from ε∞ in a finite field, with that spectrum's dispersion.", "check_against_measurements": {"summary": "Against measurements on dense films and bulk glasses of oxides and oxynitrides, this method's mean error, and its root-mean-square error in a change, were: density 1% low and 5% (45 cases); Young's modulus 18% low and 21% (29 cases); index 1% high and 3% (34 cases); dielectric constant κ 3% low and 37% (76 cases); Tauc gap 13% low and 23% (31 cases, and 1 with no value). Over amorphous materials of all sorts, they were 1% high and 2% for 50 bond lengths, and 1% high and 13% for 53 coordination numbers. No formation energy or thermal conductivity was compared.", "properties": {"density": {"bar": "met", "least_change_taken_as_resolved": "12%"}, "Young's modulus": {"bar": "missed, with an error in a change of 21% (23% among films), against a bar of 11% and 64% for predicting no change", "least_change_taken_as_resolved": "26%"}, "refractive index": {"bar": "missed, with an error in a change of 4.1% among films, against a bar of 3.5% and 19% for predicting no change", "least_change_taken_as_resolved": "7%"}, "dielectric constant κ": {"bar": "missed, with an error in a change of 37% (45% among films), against a bar of 15% and 90% for predicting no change", "least_change_taken_as_resolved": "57%"}, "Tauc gap": {"bar": "missed, with an error in a change of 23%, against a bar of 9% and 39% for predicting no change", "least_change_taken_as_resolved": "26%"}, "mean bond length": {"bar": "missed, with an error in a change of 2.7% among films, against a bar of 2% and 22% for predicting no change", "least_change_taken_as_resolved": "4%"}, "mean coordination number": {"bar": "missed, with an error in a change of 13% (15% among films), against a bar of 10% and 69% for predicting no change", "least_change_taken_as_resolved": "17%"}}}, "atoms_in_the_cell": {"N": 44, "O": 15, "Si": 37, "Sr": 7}, "density_g_per_cm3": 3.205, "youngs_modulus_gpa": 144.269, "mean_coordination": 4.432, "mean_bond_length_angstrom": 1.992, "formation_energy_ev_per_atom": -1.577, "static_dielectric_constant": 9.761, "refractive_index": 1.914, "tauc_gap_ev": 4.32, "bulk_modulus_gpa": 98.567, "shear_modulus_gpa": 57.429, "electronic_dielectric_constant": 3.56, "hse06_gap_between_levels_at_gamma_ev": 3.796, "failures": [], "structure_from_the_learned_potential": {"cubic_cell_side_angstrom": 10.978, "positions_angstrom": {"N": [[3.159, 4.61, 5.305], [5.307, 9.419, 0.914], [0.66, 0.778, 2.082], [7.193, 7.691, 1.229], [7.981, 7.982, 9.282], [3.122, 0.501, 3.412], [4.512, 6.498, 1.319], [6.06, 4.498, 5.84], [6.953, 8.945, 5.707], [2.066, 5.806, 9.807], [8.319, 2.729, 0.089], [3.792, 4.631, 8.068], [8.869, 4.128, 4.928], [10.568, 6.798, 8.987], [1.062, 5.07, 7.309], [10.598, 2.51, 6.941], [5.707, 0.659, 7.018], [0.764, 2.931, 4.412], [4.031, 3.896, 10.766], [5.715, 1.589, 10.479], [0.735, 0.471, 4.924], [1.185, 0.176, 8.589], [7.866, 10.833, 0.41], [4.941, 2.133, 2.058], [5.821, 0.09, 4.174], [3.053, 10.393, 6.238], [1.721, 3.025, 9.099], [9.654, 2.332, 3.286], [5.151, 8.336, 3.451], [5.842, 6.228, 9.936], [7.625, 9.476, 2.89], [6.324, 4.401, 1.057], [2.903, 1.286, 0.512], [4.947, 2.293, 4.832], [7.928, 6.34, 6.586], [10.173, 3.973, 9.31], [0.013, 5.523, 0.521], [1.839, 7.782, 7.485], [8.07, 2.426, 8.213], [4.337, 9.324, 8.132], [8.407, 5.566, 10.549], [7.87, 1.635, 5.522], [4.695, 4.602, 3.259], [9.876, 7.539, 2.03]], "O": [[2.195, 2.112, 6.742], [2.274, 9.068, 4.169], [2.275, 5.322, 1.612], [8.862, 4.782, 1.977], [10.122, 9.534, 9.181], [8.796, 7.504, 4.318], [9.461, 8.371, 6.89], [3.892, 7.854, 5.827], [10.851, 5.26, 3.333], [7.069, 3.038, 3.212], [9.425, 0.24, 7.391], [10.036, 1.258, 9.736], [3.681, 1.042, 8.535], [2.937, 6.771, 3.587], [1.618, 7.912, 0.518]], "Si": [[6.966, 9.645, 1.219], [9.077, 2.623, 9.509], [2.131, 1.497, 8.338], [3.13, 8.767, 7.037], [7.322, 6.915, 10.394], [7.214, 1.347, 0.122], [0.133, 1.443, 3.557], [8.189, 7.831, 5.867], [2.283, 10.639, 4.749], [0.347, 3.664, 8.084], [7.617, 4.998, 5.738], [5.144, 5.308, 0.153], [10.105, 5.884, 1.945], [4.683, 4.024, 4.924], [8.412, 7.96, 2.724], [2.933, 4.33, 9.483], [10.344, 3.854, 4.029], [9.487, 8.084, 8.545], [6.415, 9.455, 4.183], [6.148, 1.163, 5.508], [10.019, 5.545, 10.039], [0.86, 1.989, 5.831], [5.395, 7.915, 1.723], [1.588, 6.304, 0.423], [2.319, 0.819, 1.971], [3.592, 5.704, 2.534], [4.402, 2.166, 0.402], [4.698, 1.215, 3.512], [1.233, 6.535, 8.405], [5.766, 3.587, 2.431], [3.668, 8.067, 4.233], [7.954, 4.342, 0.678], [8.253, 2.648, 4.206], [2.711, 4.662, 6.824], [10.533, 0.068, 8.631], [4.265, 10.894, 7.402], [8.934, 1.773, 6.942]], "Sr": [[10.603, 9.496, 0.704], [0.577, 2.811, 0.413], [0.533, 7.162, 5.07], [7.145, 10.153, 8.335], [5.554, 6.716, 7.474], [5.639, 2.917, 8.247], [3.328, 9.629, 10.379]]}}, "structure_relaxed_by_dft": {"cubic_cell_side_angstrom": 10.914, "positions_angstrom": {"N": [[3.121, 4.563, 5.244], [5.249, 9.378, 0.9], [0.659, 0.759, 2.036], [7.124, 7.632, 1.215], [7.906, 7.947, 9.21], [3.097, 0.484, 3.386], [4.438, 6.455, 1.301], [6.033, 4.493, 5.795], [6.889, 8.859, 5.697], [2.048, 5.777, 9.759], [8.302, 2.718, 0.119], [3.782, 4.647, 8.003], [8.831, 4.112, 4.886], [10.494, 6.766, 8.938], [1.057, 5.075, 7.25], [10.545, 2.511, 6.871], [5.712, 0.672, 6.997], [0.798, 2.922, 4.348], [4.009, 3.845, 10.675], [5.721, 1.55, 10.409], [0.724, 0.464, 4.884], [1.21, 0.146, 8.548], [7.851, 10.746, 0.418], [4.903, 2.102, 2.034], [5.772, 0.065, 4.161], [3.067, 10.336, 6.194], [1.715, 3.015, 9.024], [9.615, 2.326, 3.234], [5.099, 8.263, 3.432], [5.773, 6.202, 9.864], [7.566, 9.416, 2.888], [6.271, 4.372, 1.036], [2.89, 1.247, 0.462], [4.935, 2.276, 4.796], [7.942, 6.283, 6.59], [10.125, 3.952, 9.251], [10.903, 5.495, 0.525], [1.816, 7.786, 7.481], [8.033, 2.38, 8.182], [4.337, 9.273, 8.094], [8.333, 5.529, 10.473], [7.847, 1.621, 5.473], [4.676, 4.577, 3.238], [9.809, 7.535, 2.01]], "O": [[2.201, 2.076, 6.69], [2.233, 9.001, 4.152], [2.237, 5.219, 1.6], [8.779, 4.806, 1.997], [10.053, 9.473, 9.141], [8.689, 7.401, 4.282], [9.438, 8.325, 6.824], [3.841, 7.779, 5.802], [10.802, 5.267, 3.322], [7.048, 3.003, 3.152], [9.387, 0.221, 7.34], [10.001, 1.235, 9.695], [3.685, 1.053, 8.496], [2.867, 6.71, 3.562], [1.599, 7.861, 0.557]], "Si": [[6.906, 9.59, 1.221], [9.042, 2.604, 9.47], [2.132, 1.487, 8.29], [3.118, 8.73, 7.004], [7.252, 6.882, 10.328], [7.204, 1.338, 0.162], [0.153, 1.435, 3.51], [8.143, 7.77, 5.847], [2.267, 10.575, 4.723], [0.352, 3.656, 8.013], [7.596, 4.968, 5.714], [5.089, 5.273, 0.142], [10.038, 5.884, 1.947], [4.661, 3.998, 4.897], [8.335, 7.899, 2.698], [2.917, 4.309, 9.406], [10.303, 3.843, 3.993], [9.418, 8.04, 8.483], [6.357, 9.37, 4.176], [6.13, 1.143, 5.475], [9.941, 5.517, 9.977], [0.875, 1.985, 5.771], [5.327, 7.865, 1.702], [1.567, 6.252, 0.434], [2.32, 0.781, 1.928], [3.543, 5.641, 2.525], [4.385, 2.122, 0.371], [4.668, 1.192, 3.489], [1.218, 6.518, 8.368], [5.726, 3.553, 2.408], [3.616, 7.995, 4.208], [7.902, 4.326, 0.689], [8.221, 2.631, 4.16], [2.705, 4.69, 6.765], [10.492, 0.053, 8.579], [4.269, 10.844, 7.363], [8.893, 1.752, 6.893]], "Sr": [[10.507, 9.516, 0.718], [0.608, 2.833, 0.426], [0.484, 7.131, 5.069], [7.08, 10.178, 8.456], [5.549, 6.738, 7.433], [5.633, 2.942, 8.219], [3.239, 9.523, 10.298]]}}, "run_times": ["melt and quench on the learned potential PET-MAD-S 1.6 (with VASP's single points, to correct its pressure), 6 runs (101 to 103 atoms): 3,390 to 4,184 s each on 4 vCPUs (Intel Xeon).", "r²SCAN+rVV10 relaxation in VASP, 6 runs (101 to 103 atoms): 363 to 1,553 s each on 16 vCPUs (AMD EPYC, Intel Xeon).", "r²SCAN response to a field in VASP, 4 runs (101 to 103 atoms): 918 to 1,222 s each on 16 vCPUs (AMD EPYC, Intel Xeon).", "r²SCAN+rVV10 force constants in VASP, 4 runs (101 to 103 atoms): 419 to 800 s each on 16 vCPUs (AMD EPYC, Intel Xeon).", "r²SCAN+rVV10 elastic constants in VASP, 6 runs (101 to 103 atoms): 808 to 1,612 s each on 16 vCPUs (AMD EPYC).", "HSE06 levels in VASP, 4 runs (101 to 103 atoms): 151 to 218 s each on 16 vCPUs (AMD EPYC).", "r²SCAN optical spectrum in VASP, 4 runs (101 to 103 atoms): 521 to 800 s each on 16 vCPUs (AMD EPYC)."]}